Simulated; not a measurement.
{"formula": "NbFe2B4", "space_group": "Immm", "property": "relaxed structure and formation energy", "method": {"name": "r²SCAN", "program": "dft", "known_error": "On magnetic metals in our tests, it missed measured formation enthalpies by 0.08 eV per atom and volumes by 2% on average. Its competing phases and elements may have used any of our builds. Put on one zero, their energies agreed within 0.13 meV per atom in nine of ten, but about one magnetic run in fifty ended in another state."}, "notes": ["A learned potential took the relaxation's first steps, and DFT finished it. No distortion of lower symmetry was looked for, except any that an order of spins or orbitals brings, so the crystal may be unstable against one.", "The hull is built from a list of measured and predicted phases of these elements, in the same method. Most of those were relaxed by a learned potential and then loosely by DFT, which in a few left the potential's cell as it was.", "In our tests the cohesive energies of 22 transition metals missed by 0.4 eV per atom on average, and a compound carries its elements' errors in proportion.", "The states at the Fermi level are averaged over about 0.1 eV.", "A label such as B1 counts that element's sites, in the structure's order.", "The formation energy is relative to bcc Nb, ferromagnetic bcc Fe and α-rhombohedral B.", "Our list of phases has no other structure of this formula, so none was compared.", "r²SCAN puts the magnetic metals Cr, Fe and Co too low in energy beside many of their compounds, so one that has been made can seem unstable, most of all where that element is among its competing phases. In our tests, the formation energies of CoSb, Co₂P, Zr₂Co, HfCo₂, FeGe, FeSi and Cr₃Si lay about 0.1 to 0.2 eV per atom above measured ones, but those of Pt's alloys with Cr or Fe (CrPt₃, FePt, FePt₃ and Fe₃Pt) lay about as far below.", "r²SCAN can give a metal moments that are too large, or that the real one lacks, and can choose the wrong order."], "caution": "Some of these results are doubtful; see the notes after them.", "structure": {"cell": {"a": 2.999, "b": 3.187, "c": 12.718}, "sites": [["Nb", "2a", 0, 0, 0], ["Fe", "4j", 0.5, 0, 0.1855], ["B", "4i", 0, 0, 0.4265], ["B", "4j", 0.5, 0, 0.3514]], "relaxed_in": "r²SCAN", "before_relaxation": {"source": "a calculated one, made by putting other elements into a structure from the Materials Project or the Crystallography Open Database and relaxing it with the learned potential PET-OMat", "space_group": "Immm", "cell": {"a": 3.011, "b": 3.186, "c": 12.616}, "sites": [["Nb", "2a", 0, 0, 0], ["Fe", "4j", 0.5, 0, 0.1866], ["B", "4i", 0, 0, 0.4249], ["B", "4j", 0.5, 0, 0.3494]]}}, "values": {"formation_energy_eV_per_atom": -0.45, "energy_above_hull_meV_per_atom": 33, "cohesive_energy_eV_per_atom": 6.24, "band_gap_eV": 0.0, "states_at_fermi_level_per_eV_per_atom": 0.32, "unenhanced_sommerfeld_coefficient_mJ_per_K2_per_mol_of_atoms": 0.76, "density_g_per_cm3": 6.77, "volume_Å3_per_atom": 8.68, "magnetic_order": "antiferromagnetic", "kind_of_order_is_decided_in_this_method": true, "net_moment_μB_per_formula_unit": 0.0, "dimensions_of_bonding": 3, "is_polar": false, "nearest_neighbours_Å": {"B–B": 1.78, "Fe–B": 2.11, "Nb–B": 2.38}, "neighbours": {"Nb": "12 B (8 at 2.38 and 4 at 2.47 Å), 4 Fe at 2.80 Å and 4 Nb (2 at 3.00 and 2 at 3.19 Å)", "Fe": "7 B (1 at 2.11, 2 at 2.14 and 4 at 2.24 Å), 4 Fe at 2.73 Å and 2 Nb at 2.80 Å", "B1": "3 B (2 at 1.78 and 1 at 1.87 Å), 2 Fe at 2.14 Å and 4 Nb at 2.38 Å", "B2": "2 B at 1.78 Å (115° apart), 5 Fe (1 at 2.11 and 4 at 2.24 Å) and 2 Nb at 2.47 Å"}, "lowest_mixture_of_other_formulas": [{"formula": "Nb5B12", "space_group": "R-3m", "share_of_atoms": 0.486, "formation_energy_eV_per_atom": -0.719, "structure_is_from": "our own calculations"}, {"formula": "Fe3B2", "space_group": "P4/mbm", "share_of_atoms": 0.286, "formation_energy_eV_per_atom": -0.254, "structure_is_from": "OQMD"}, {"formula": "FeB", "space_group": "Cmcm", "share_of_atoms": 0.229, "formation_energy_eV_per_atom": -0.265, "structure_is_from": "the Materials Project"}], "energy_above_that_mixture_meV_per_atom": 33}, "notes_on_the_results": {"notes": ["The relaxed crystal is itself among the listed phases, one from OQMD.", "In its magnetic order, a distortion shifts atoms by up to 0.01 Å, which is averaged out in the structure that is given."]}, "run_times": {"relaxation_and_ground_state": ["r²SCAN single point, 23 runs: from 6 s (7 atoms, 800 k-points, light settings) to 52 s (14 atoms, 768 k-points, spin-polarised) on 4 vCPUs, summing to 7.8 min.", "r²SCAN relaxation, 5 runs (spin-polarised): from 13 s (7 atoms, 512 k-points, 8 steps) to 50 s (14 atoms, 288 k-points, 7 steps) on 4 vCPUs, summing to 2.5 min.", "r²SCAN single point with band energies (14 atoms, 768 k-points, bands at 561 k-points, spin-polarised): 4 s on one H100 GPU.", "Together these used 41 vCPU-minutes and 4 s of an H100."]}}